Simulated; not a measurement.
{"formula": "Sc3As2", "space_group": "Pnma", "property": "relaxed structure and formation energy", "method": {"name": "r²SCAN", "program": "dft", "known_error": "On compounds other than oxides and halides in our tests, it missed measured formation enthalpies by 0.06 eV per atom and volumes by 1.6% on average. Its competing phases and elements may have used any of our builds. Put on one zero, their energies agreed within 0.13 meV per atom in nine of ten, but about one magnetic run in fifty ended in another state."}, "notes": ["A learned potential took the relaxation's first steps, and DFT finished it. No distortion of lower symmetry was looked for, except any that an order of spins or orbitals brings, so the crystal may be unstable against one.", "The hull is built from a list of measured and predicted phases of these elements, in the same method. Most of those were relaxed by a learned potential and then loosely by DFT, which in a few left the potential's cell as it was.", "In our tests the cohesive energies of 22 transition metals missed by 0.4 eV per atom on average, and a compound carries its elements' errors in proportion.", "The states at the Fermi level are averaged over about 0.1 eV.", "A label such as Sc1 counts that element's sites, in the structure's order."], "structure": {"cell": {"a": 7.141, "b": 3.878, "c": 14.774}, "sites": [["Sc", "4c", 0.0038, 0.25, 0.1039], ["Sc", "4c", 0.1629, 0.25, 0.7245], ["Sc", "4c", 0.362, 0.25, 0.9309], ["As", "4c", 0.1225, 0.25, 0.2941], ["As", "4c", 0.2539, 0.25, 0.5436]], "relaxed_in": "r²SCAN", "before_relaxation": {"source": "a calculated one from the Materials Project", "space_group": "Pnma", "cell": {"a": 7.157, "b": 3.883, "c": 14.787}, "sites": [["Sc", "4c", 0.0036, 0.25, 0.1037], ["Sc", "4c", 0.1628, 0.25, 0.7247], ["Sc", "4c", 0.3616, 0.25, 0.931], ["As", "4c", 0.1222, 0.25, 0.2939], ["As", "4c", 0.2535, 0.25, 0.5438]]}}, "values": {"formation_energy_eV_per_atom": -1.324, "energy_above_hull_meV_per_atom": 0, "cohesive_energy_eV_per_atom": 4.89, "band_gap_eV": 0.0, "states_at_fermi_level_per_eV_per_atom": 0.58, "unenhanced_sommerfeld_coefficient_mJ_per_K2_per_mol_of_atoms": 1.38, "density_g_per_cm3": 4.62, "volume_Å3_per_atom": 20.46, "magnetic_order": "none", "dimensions_of_bonding": 3, "is_polar": false, "nearest_neighbours_Å": {"Sc–As": 2.68}, "neighbours": {"Sc1": "5 As at 2.75 to 3.11 Å and 9 Sc at 3.29 to 3.63 Å", "Sc2": "5 As (2 at 2.68, 1 at 2.75 and 2 at 2.83 Å) and 8 Sc at 3.14 to 3.65 Å", "Sc3": "5 As (2 at 2.69, 2 at 2.80 and 1 at 2.82 Å) and 7 Sc at 3.14 to 3.62 Å", "As1": "8 Sc at 2.68 to 3.11 Å", "As2": "7 Sc (2 at 2.69, 3 at 2.75 and 2 at 2.82 Å)"}, "lowest_mixture_of_other_formulas": [{"formula": "Sc5As3", "space_group": "Pnma", "share_of_atoms": 0.8, "formation_energy_eV_per_atom": -1.244, "structure_is_from": "the Materials Project"}, {"formula": "ScAs", "space_group": "Fm-3m", "share_of_atoms": 0.2, "formation_energy_eV_per_atom": -1.593, "structure_is_from": "the Materials Project"}], "energy_above_that_mixture_meV_per_atom": -10}, "measured": ["Measured: volume 20.49 Å³/atom (diffraction)."], "notes_on_the_results": {"notes": ["Through its 5 As, Sc1 shares edges with 9 Sc, and corners with 14 Sc (Sc–As–Sc 90 to 155°). Through its 5 As, Sc2 shares a face with 1 Sc, edges with 9 Sc, and corners with 13 Sc (Sc–As–Sc 122 to 154°). Through its 5 As, Sc3 shares a face with 1 Sc, edges with 8 Sc, and corners with 13 Sc (Sc–As–Sc 122 to 155°).", "The formation energy is relative to hcp Sc (ferromagnetic in r²SCAN, unlike the real metal; the moments lower that metal by about 40 meV per Sc atom) and black As (not its usual form).", "Learned potentials relaxed some other structures of this formula and put them higher, and DFT didn't calculate them, so one may still be lower. The nearest is in space group P4/m, and is estimated to lie about 50 meV per atom higher.", "The relaxed crystal is itself among the listed phases, one from the Materials Project, and the Materials Project or the COD lists a sample in its space group.", "No lower state came from starting with parallel or opposed spins."]}, "run_times": {"relaxation_and_ground_state": ["The learned potential PET-MAD, first guess at the structure, which DFT may not use (20 atoms): 21 s on 4 vCPUs (Intel Xeon).", "r²SCAN single point, 2 runs (20 atoms): 24 s (112 k-points, light settings) and 50 s (24 k-points, spin-polarised) on 4 vCPUs (AMD EPYC).", "r²SCAN single point, 12 runs (20 atoms): from 15 s (240 k-points) to 40 s (112 k-points, spin-polarised, light settings) on 16 vCPUs (AMD EPYC), summing to 4.9 min.", "r²SCAN relaxation (20 atoms, 96 k-points, 5 steps): 19 s on 16 vCPUs (AMD EPYC).", "r²SCAN single point with band energies (20 atoms, 112 k-points, bands at 134 k-points): 30 s on 16 vCPUs (AMD EPYC).", "Together these used 97 vCPU-minutes."]}}